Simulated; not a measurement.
{"material": "amorphous Al₀.₆Mg₀.₄O₁.₃ on Si", "family": "amorphous insulators on silicon, germanium and other cubic channels", "design": {"channel": "Si", "host": "Al", "guest": "Mg", "share": 0.4, "nitrogen": 0}, "what": "band alignment of amorphous Al₀.₆Mg₀.₄O₁.₃ and Si(001), as the mean of 10 stacks", "method": "A stack is periodic, with two abrupt interfaces on Si(001), and has no native oxide, interlayer, hydrogen or fixed charge. The insulator has just enough extra anions to take the electrons of the faces' cut bonds. The insulator was melted and quenched between the faces by the learned potential PET-MAD, with every mass set to 25 u, under restraints that keep the channel whole, its back bonds free of anions, the anions apart and the film unpolarised. Then r²SCAN relaxed it for up to about eight steps at one k-point, with the channel's inner planes held, and lined up the two sides by the potentials at their atoms. The insulator's edges are medians over 6 cells of the glass alone, which PET-MAD quenched and r²SCAN relaxed. They are from PBE0 with 1/ε∞ of exact exchange, in one snapshot of PET-MAD's zero-point and 300 K vibrations. The channel's edges are HSE06's at r²SCAN's lattice, with the valence edge raised as spin–orbit coupling raises r²SCAN's. The code is our DFT code, but for the channel's lattice and spin–orbit shift and the glass's ε∞, which are VASP's. The optical permittivity is from r²SCAN in VASP.", "check_against_measurements": {"summary": "This method failed its check, against internal photoemission from one group on 12 channels and photoemission from seven groups on silicon. Between channels, a change in the insulator's conduction edge over the channel's valence edge was 0.68 eV off (root mean square), where 0.5 was allowed and predicting no change gives 0.70. A change of insulator was 0.69 eV off for electrons, against 0.64, and 0.87 for holes, against 0.92. Without silica, both were about twice as far off as predicting no change. Against internal photoemission, the conduction edges of insulators other than silica lay 0.5 eV too low on silicon, on average, and 0.5 eV too high on germanium. Barriers for holes were 0.7 eV too high on average, and Al₂O₃'s and HfO₂'s on silicon 0.9 to 2.3 eV too high. Nine of the alloy channels weren't compared, SiGe among them. The channel's gap, which the barrier for electrons subtracts, is unchecked, as are the density, the permittivity and the bonds.", "properties": {}}, "caveats": ["The potential feels no long-range field, and it sets where the ions near the interface end up, and so the interface's dipole. Melting eight pairs again in r²SCAN moved their mean barriers by up to 0.7 eV, and the standard errors leave that out.", "A stack has a gap if r²SCAN gives it over 0.3 eV at its one k-point. The others are averaged in, and the mean is unsound if they are the majority.", "By our own rule, a cell is partly crystallised if its cations' strongest Bragg peak is over half a perfect crystal's. Glassy ones have 0.15 to 0.4 of it, and some lie between.", "The hybrid's gaps of these glasses can miss those of real films by about 2 eV either way. Silica's is 9.9 eV against a measured 8.9 (Afanas'ev and Stesmans, 2000)."], "why_null": "On silicon, melts by this potential put the conduction edges of Al₂O₃, AlN and ZrO₂ 0.9 to 1.7 eV below those from internal photoemission, so such melts' barriers are left null where the cations are mostly Al or mostly Zr.", "against_photoemission": "This very pair wasn't compared. In the check's Al₂O₃ on Si, the insulator's conduction edge over the channel's valence edge is 1.37 eV below the median of 4 series of measurements (whose values span 0.6 eV), and the barrier for holes is 1.87 eV above the median of 6 series of measurements (whose values span 1.0 eV). This design may miss by another amount.", "percent_of_stacks_with_a_gap": 90.0, "channel_gap_ev": 1.117, "values": {"electron_barrier_ev": null, "hole_barrier_ev": null, "insulator_gap_ev": 6.853, "density_g_cm3": 2.862, "optical_permittivity": 2.675}, "standard_errors_of_sampling": {"electron_barrier_ev": null, "hole_barrier_ev": null, "insulator_gap_ev": 0.092, "density_g_cm3": 0.029, "optical_permittivity": 0.014}, "standard_deviation_between_stacks_ev": 0.612, "with_the_glass_edges_from": {"r2scan": {"electron_barrier_ev": null, "hole_barrier_ev": null}, "hse06": {"electron_barrier_ev": null, "hole_barrier_ev": null}, "dielectric_dependent_pbe0_at_rest": {"electron_barrier_ev": null, "hole_barrier_ev": null}}, "partly_crystallised_but_counted_with_the_rest": {"stacks": "0 of 10", "cells_of_the_glass": "0 of 6"}, "definitions": "The barrier for holes is the channel's valence edge less the insulator's, and that for electrons is the insulator's conduction edge less the channel's. By our own rule, the glass's valence edge passes over one filled level for every 20 anions, which in oxides usually puts it 0.2 to 0.7 eV under the highest, and with nitrogen can put it further. Its conduction edge passes over up to as many empty levels that are spread over fewer than ten atoms.", "run_times": ["r²SCAN and HSE06 on the channel's crystal in our DFT code (8 atoms): 26 s on 16 vCPUs (Intel Xeon).", "melt, quench and vibrations of the glass with PET-MAD, 6 runs (131 atoms): 1,795 to 3,274 s each on 4 vCPUs (AMD EPYC, Intel Xeon).", "r²SCAN relaxation of the glass in our DFT code, 6 runs (131 atoms): 74 to 202 s each on 16 vCPUs (AMD EPYC, Intel Xeon).", "levels of the glass in our DFT code, once with HSE06 and twice with dielectric-dependent PBE0, 6 runs (131 atoms): 227 to 406 s each on 16 vCPUs (AMD EPYC).", "melt and quench of the insulator on the channel with PET-MAD, 10 runs (242 atoms): 695 to 1,437 s each on 16 vCPUs (AMD EPYC, Intel Xeon).", "r²SCAN relaxation of the stack in our DFT code, 10 runs (242 atoms): 74 to 176 s each on 16 vCPUs (AMD EPYC)."]}